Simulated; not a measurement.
{"material": "amorphous Zr₀.₈Sc₀.₂O₁.₁₆N₀.₅ on GaN", "family": "amorphous insulators on GaN and silicon carbide", "design": {"channel": "GaN", "host": "Zr", "guest": "Sc", "share": 0.2, "nitrogen": 0.3}, "what": "one cell of amorphous Zr₀.₈Sc₀.₂O₁.₁₆N₀.₅", "formula": "Sc8Zr32N20O46", "method": "Quenched from the melt with the learned potential PET-MAD, which also gave the vibrations, and relaxed with its cell in r²SCAN (our DFT code). The gap with vibrations is from one snapshot, so its difference from the gap at rest is noisy. A gap is at Γ. It passes over one filled level for every 20 anions, and up to as many empty ones that are spread over fewer than ten atoms. The optical permittivity is from r²SCAN in VASP.", "check_against_measurements": {"summary": "Barriers for holes were compared with 18 photoemission values from three groups, mostly of simple oxides on GaN. A change of insulator within one group's values was 0.63 eV off, against 1.03 eV for predicting no change, but among the metal oxides alone it was hardly better than predicting no change. Barriers for electrons failed the same check (1.6 eV off, no better than no change), and oxynitrides, the interface's own dipole and the other properties are unchecked.", "properties": {"barrier for holes": {"bar": "missed, with an error in a change of 0.63 eV, where 0.5 was allowed and predicting no change gives 1.03", "least_change_taken_as_resolved": "0.65 eV"}}, "failed": {"barrier for electrons": "an error in a change of 1.63 eV, against a bar of 0.50 and 1.60 for predicting no change"}}, "known_limit": "Against 12 measured cases on GaN and SiC, ten of this method's conduction edges were within about 0.8 eV, as often high as low. MgO's was about 3 eV too low, and that of an oxide of Al and Ti 1.5 eV too high. So a change in the barrier for electrons between insulators was no better than predicting none.", "caveats": ["By our own rule, a cell is partly crystallised if its cations' strongest Bragg peak is over half a perfect crystal's. Glassy ones have 0.15 to 0.4 of it, and some lie between.", "The hybrid's gaps of these glasses can miss those of real films by about 2 eV either way. Silica's is 9.9 eV against a measured 8.9 (Afanas'ev and Stesmans, 2000), and MgO's barriers on GaN are 2.3 eV for holes and 0.1 for electrons, against a measured 1.2 and 2.8 (Supardan and colleagues, 2019)."], "quench_ps": 13.8, "partly_crystallised": false, "density_g_cm3": 5.115, "optical_permittivity_zz": 5.613, "gap_ev": {"r2scan": 3.158, "hse06": 3.99, "dielectric_dependent_pbe0": 4.16, "dielectric_dependent_pbe0_with_vibrations": 4.048}, "cations": {"Sc": {"anions_around": 5.75, "median_bond_angstrom": 2.151}, "Zr": {"anions_around": 6.281, "median_bond_angstrom": 2.158}}, "largest_force_left_ev_angstrom": 0.027, "structure_from_learned_potential": {"lattice_angstrom": [[11.181, 0.0, 0.0], [0.0, 11.181, 0.0], [0.0, 0.0, 11.181]], "sites_fractional": [["O", 0.4546, 0.5731, 0.1134], ["Sc", 0.5885, 0.7151, 0.4022], ["Zr", 0.097, 0.7614, 0.124], ["Zr", 0.2847, 0.6774, 0.4925], ["Zr", 0.1728, 0.0456, 0.9096], ["Zr", 0.6485, 0.2706, 0.844], ["O", 0.6206, 0.1519, 0.6814], ["O", 0.6413, 0.625, 0.5812], ["O", 0.8403, 0.2035, 0.438], ["N", 0.0477, 0.4036, 0.7519], ["O", 0.9027, 0.7198, 0.1188], ["O", 0.4549, 0.3273, 0.1243], ["Zr", 0.9433, 0.8309, 0.452], ["Zr", 0.8624, 0.1035, 0.2735], ["N", 0.5016, 0.821, 0.0696], ["Zr", 0.1153, 0.4585, 0.9311], ["Sc", 0.6261, 0.9012, 0.1803], ["Zr", 0.5121, 0.4705, 0.4577], ["Sc", 0.385, 0.9698, 0.0718], ["Zr", 0.235, 0.9468, 0.6223], ["O", 0.5938, 0.4457, 0.763], ["O", 0.998, 0.0748, 0.8575], ["O", 0.9363, 0.7526, 0.6302], ["N", 0.9067, 0.1251, 0.6534], ["N", 0.42, 0.6206, 0.3738], ["Zr", 0.4924, 0.714, 0.6725], ["Zr", 0.9385, 0.2544, 0.817], ["N", 0.4394, 0.3483, 0.3512], ["O", 0.2472, 0.7248, 0.0223], ["Zr", 0.9563, 0.9536, 0.7168], ["N", 0.368, 0.3067, 0.6131], ["O", 0.1349, 0.5842, 0.5327], ["Zr", 0.3052, 0.4641, 0.2265], ["O", 0.2821, 0.4106, 0.8501], ["O", 0.6046, 0.7593, 0.8099], ["Zr", 0.0241, 0.1368, 0.5041], ["N", 0.3136, 0.774, 0.6564], ["Zr", 0.8859, 0.012, 0.998], ["Zr", 0.8149, 0.642, 0.2521], ["N", 0.3649, 0.1016, 0.3312], ["O", 0.6667, 0.3783, 0.5142], ["O", 0.8479, 0.9769, 0.4106], ["N", 0.4612, 0.2446, 0.8576], ["Zr", 0.8186, 0.2947, 0.0692], ["Zr", 0.7464, 0.0848, 0.5609], ["O", 0.6602, 0.3755, 0.9949], ["N", 0.2047, 0.3886, 0.0894], ["O", 0.9269, 0.6561, 0.3828], ["N", 0.1943, 0.3726, 0.3367], ["Zr", 0.462, 0.9721, 0.4317], ["O", 0.3188, 0.9292, 0.9065], ["O", 0.8999, 0.4777, 0.552], ["O", 0.2779, 0.1187, 0.0471], ["N", 0.0536, 0.1175, 0.3189], ["O", 0.2672, 0.8899, 0.1886], ["O", 0.147, 0.2366, 0.8925], ["O", 0.7917, 0.329, 0.7408], ["Zr", 0.778, 0.372, 0.3651], ["O", 0.1137, 0.2929, 0.5438], ["Zr", 0.6032, 0.4634, 0.1462], ["Zr", 0.2935, 0.2549, 0.4395], ["O", 0.132, 0.8971, 0.777], ["O", 0.4085, 0.559, 0.5997], ["O", 0.2829, 0.8628, 0.4423], ["Zr", 0.3309, 0.2826, 0.9912], ["N", 0.9373, 0.3942, 0.9651], ["O", 0.6809, 0.6162, 0.041], ["O", 0.4071, 0.6386, 0.8356], ["O", 0.7879, 0.9815, 0.1507], ["O", 0.1344, 0.6233, 0.806], ["O", 0.4137, 0.006, 0.6022], ["Sc", 0.0557, 0.4433, 0.4433], ["Zr", 0.8665, 0.5699, 0.9852], ["Zr", 0.5203, 0.1937, 0.2607], ["Zr", 0.7781, 0.7673, 0.747], ["O", 0.0436, 0.6042, 0.0156], ["N", 0.7862, 0.1715, 0.9269], ["O", 0.5368, 0.8248, 0.5341], ["O", 0.0646, 0.9247, 0.0317], ["N", 0.8408, 0.5918, 0.7919], ["N", 0.8532, 0.8768, 0.8622], ["O", 0.2127, 0.0933, 0.4978], ["O", 0.2482, 0.1047, 0.7375], ["N", 0.6567, 0.5295, 0.3248], ["Zr", 0.2505, 0.7557, 0.8448], ["Sc", 0.1937, 0.2956, 0.7187], ["Sc", 0.0801, 0.2795, 0.2081], ["Zr", 0.4354, 0.1588, 0.6987], ["N", 0.9437, 0.1673, 0.118], ["O", 0.0584, 0.8456, 0.3006], ["O", 0.7174, 0.7836, 0.2973], ["O", 0.6064, 0.0823, 0.409], ["N", 0.7055, 0.2642, 0.2355], ["O", 0.7806, 0.9184, 0.6259], ["Zr", 0.531, 0.6829, 0.9696], ["Sc", 0.3748, 0.7322, 0.2039], ["N", 0.0576, 0.9453, 0.5445], ["O", 0.2188, 0.6352, 0.2396], ["Sc", 0.4198, 0.4443, 0.7461], ["Zr", 0.009, 0.5762, 0.6839], ["Zr", 0.7429, 0.4812, 0.6557], ["Zr", 0.1853, 0.9823, 0.3305], ["O", 0.8074, 0.4775, 0.1539], ["O", 0.9543, 0.3751, 0.3093], ["O", 0.4963, 0.8471, 0.3026], ["O", 0.5327, 0.0566, 0.1408]]}, "structure_after_r2scan": {"lattice_angstrom": [[11.264, 0.113, -0.065], [0.113, 10.967, -0.089], [-0.065, -0.089, 11.29]], "sites_fractional": [["O", 0.4576, 0.5761, 0.1129], ["Sc", 0.5961, 0.7095, 0.4034], ["Zr", 0.103, 0.7596, 0.1222], ["Zr", 0.2849, 0.6753, 0.493], ["Zr", 0.1717, 0.0449, 0.9073], ["Zr", 0.6481, 0.27, 0.8437], ["O", 0.6176, 0.1545, 0.6809], ["O", 0.6333, 0.615, 0.5767], ["O", 0.8438, 0.204, 0.4386], ["N", 0.0434, 0.4045, 0.753], ["O", 0.8989, 0.722, 0.1221], ["O", 0.4535, 0.3306, 0.1298], ["Zr", 0.9547, 0.8281, 0.445], ["Zr", 0.8643, 0.1024, 0.2719], ["N", 0.5056, 0.8231, 0.0746], ["Zr", 0.1118, 0.4574, 0.9317], ["Sc", 0.6299, 0.9002, 0.1857], ["Zr", 0.5106, 0.4687, 0.4624], ["Sc", 0.3865, 0.9697, 0.0708], ["Zr", 0.2364, 0.9471, 0.6223], ["O", 0.592, 0.4458, 0.7622], ["O", 0.9956, 0.0686, 0.8586], ["O", 0.9263, 0.7574, 0.6248], ["N", 0.9133, 0.1262, 0.653], ["N", 0.4205, 0.6171, 0.3734], ["Zr", 0.4924, 0.7126, 0.6711], ["Zr", 0.9389, 0.2507, 0.8185], ["N", 0.4318, 0.3475, 0.3567], ["O", 0.2494, 0.7205, 0.018], ["Zr", 0.9572, 0.9498, 0.7134], ["N", 0.3623, 0.3061, 0.6166], ["O", 0.1321, 0.5927, 0.5357], ["Zr", 0.3067, 0.4624, 0.2311], ["O", 0.2788, 0.41, 0.8527], ["O", 0.5996, 0.7635, 0.8092], ["Zr", 0.0243, 0.1391, 0.5028], ["N", 0.3144, 0.7732, 0.6563], ["Zr", 0.8874, 0.0075, 0.9982], ["Zr", 0.8251, 0.6366, 0.2536], ["N", 0.3643, 0.1006, 0.3356], ["O", 0.6642, 0.3696, 0.5147], ["O", 0.8555, 0.9768, 0.414], ["N", 0.4625, 0.2454, 0.8593], ["Zr", 0.8196, 0.296, 0.0682], ["Zr", 0.7478, 0.0934, 0.5638], ["O", 0.6558, 0.371, 0.9968], ["N", 0.2048, 0.3878, 0.0908], ["O", 0.9483, 0.6412, 0.3767], ["N", 0.189, 0.3805, 0.3365], ["Zr", 0.4654, 0.9702, 0.4345], ["O", 0.3186, 0.9245, 0.9063], ["O", 0.8951, 0.4775, 0.5509], ["O", 0.2781, 0.1212, 0.0425], ["N", 0.0555, 0.1199, 0.3183], ["O", 0.2729, 0.8914, 0.1871], ["O", 0.1374, 0.2372, 0.8886], ["O", 0.7898, 0.3239, 0.7402], ["Zr", 0.7757, 0.3704, 0.371], ["O", 0.1127, 0.2983, 0.5403], ["Zr", 0.606, 0.4663, 0.1445], ["Zr", 0.287, 0.2578, 0.4429], ["O", 0.1329, 0.8959, 0.7735], ["O", 0.4051, 0.5549, 0.5987], ["O", 0.2863, 0.861, 0.4414], ["Zr", 0.3335, 0.2853, 0.9939], ["N", 0.9342, 0.3963, 0.9635], ["O", 0.6779, 0.6181, 0.029], ["O", 0.4067, 0.6337, 0.8316], ["O", 0.7902, 0.9788, 0.1509], ["O", 0.1273, 0.6248, 0.8069], ["O", 0.4132, 0.0053, 0.6016], ["Sc", 0.0469, 0.4629, 0.4319], ["Zr", 0.8633, 0.5786, 0.9823], ["Zr", 0.5206, 0.1946, 0.2671], ["Zr", 0.7714, 0.7739, 0.746], ["O", 0.0416, 0.6074, 0.0156], ["N", 0.7893, 0.1698, 0.9265], ["O", 0.5391, 0.8212, 0.5359], ["O", 0.0682, 0.9229, 0.0301], ["N", 0.8381, 0.5937, 0.7863], ["N", 0.8556, 0.8718, 0.863], ["O", 0.2108, 0.093, 0.4981], ["O", 0.2493, 0.1047, 0.7394], ["N", 0.6609, 0.5285, 0.324], ["Zr", 0.2491, 0.7512, 0.8426], ["Sc", 0.1894, 0.2968, 0.7166], ["Sc", 0.0785, 0.2831, 0.2081], ["Zr", 0.4343, 0.1579, 0.7012], ["N", 0.9427, 0.1662, 0.1201], ["O", 0.0646, 0.846, 0.2972], ["O", 0.7294, 0.7805, 0.3092], ["O", 0.6067, 0.0815, 0.4105], ["N", 0.7066, 0.2643, 0.2359], ["O", 0.7721, 0.9309, 0.6353], ["Zr", 0.5267, 0.685, 0.9675], ["Sc", 0.3801, 0.7317, 0.2078], ["N", 0.0602, 0.9422, 0.5451], ["O", 0.2227, 0.6395, 0.2375], ["Sc", 0.4169, 0.4446, 0.7503], ["Zr", 0.0044, 0.5767, 0.6836], ["Zr", 0.7423, 0.4773, 0.6576], ["Zr", 0.1922, 0.9851, 0.3295], ["O", 0.8046, 0.4839, 0.1416], ["O", 0.9469, 0.3804, 0.3033], ["O", 0.5043, 0.8424, 0.3053], ["O", 0.5319, 0.0568, 0.1467]]}, "run_times": ["r²SCAN and HSE06 on the channel's crystal in our DFT code (4 atoms): 11 s on 16 vCPUs (Intel Xeon).", "melt, quench and vibrations of the glass with PET-MAD, 6 runs (106 atoms): 1,430 to 2,281 s each on 4 vCPUs (AMD EPYC, Intel Xeon).", "r²SCAN relaxation of the glass in our DFT code, 6 runs (106 atoms): 239 to 864 s each on 16 vCPUs (Intel Xeon).", "levels of the glass in our DFT code, once with HSE06 and twice with dielectric-dependent PBE0, 6 runs (106 atoms): 340 to 555 s each on 16 vCPUs (Intel Xeon).", "melt and quench of the insulator on the channel with PET-MAD, 10 runs (282 atoms): 1,358 to 2,262 s each on 16 vCPUs (AMD EPYC).", "r²SCAN relaxation of the stack in our DFT code, 10 runs (372 atoms): 387 to 664 s each on 16 vCPUs (Intel Xeon)."]}